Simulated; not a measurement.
{"formula": "Sc3C2Sb", "space_group": "P6_3/mmc", "property": "Mössbauer parameters", "of": {"nucleus": "121Sb"}, "method": {"name": "r²SCAN", "program": "dft", "known_error": "In our tests its isomer shifts missed 16 measured ones by 0.5 mm/s on average, and its quadrupole couplings missed 83 measured ones of various elements, three of them Sb's, by 10% in the median."}, "notes": ["The parameters are for atoms at rest. Velocities are for the γ ray of 37.13 keV. The coupling is eQVzz, for the ground level's tabulated quadrupole moment Q of −543 mb (Stone, IAEA, INDC(NDS)-0833, 2021).", "The hyperfine field rests on the calculated magnetic order, leaves out its orbital and dipolar parts, and isn't given as a value. At Sb in Pd₂MnSb it was 15% too large (Phys. Rev. C 13, OSTI 7362589).", "The isomer shift is against InSb, from the density at the nucleus by a straight line that is fitted to the measured shifts of 16 sites. In our tests that line put InSb itself at +0.47 mm/s, and not at zero. How well it ranks similar crystals hasn't been tested.", "Spin–orbit coupling is left out, which can move the gradients at and beside Sb. In our tests it moved some heavy elements' by next to nothing, and Bi's in Bi₂Se₃ by over half.", "The gradients are those of the magnetic state, whose order, uneven filling of the orbitals or slight distortion can give a site a gradient or an asymmetry that the structure's symmetry forbids."], "caution": "The crystal's structure or ground state is in some doubt; see the notes after the results.", "structure": {"cell": {"a": 3.362, "c": 20.321}, "sites": [["Sc", "2a", 0, 0, 0], ["Sc", "4f", "1/3", "2/3", 0.1235], ["C", "4f", "1/3", "2/3", 0.5708], ["Sb", "2b", 0, 0, 0.25]], "relaxed_in": "r²SCAN", "starting_structure": "a calculated one from the Open Quantum Materials Database"}, "values": {"sites": {"Sb": {"isomer_shift_mm_per_s": -1.43, "quadrupole_coupling_mm_per_s": 20.88, "Vzz_1e21_V_per_m2": -47.6, "asymmetry": 0, "Vzz_axis": "along c", "contact_hyperfine_field_T": null}}}, "ground_state": {"method": "r²SCAN", "program": "dft", "energy_above_hull_meV_per_atom": 64, "magnetic_order": "ferromagnetic", "kind_of_order_is_decided_in_this_method": false}, "notes_on_the_results": {"notes": ["At Sb the calculation gives a contact hyperfine field of −0.3 T, counted as positive along the crystal's net spin moment.", "By Löwdin's projections, Sb's valence shell holds 1.74 s and 3.58 p electrons, of which the p orbital along the axis of Vzz holds 1.52 electrons, and the two across it 1.03 each on average. These counts move charge from anions to cations, so they compare only between sites with like neighbours, and to about 0.03 electron. In our tests such counts followed large changes of a gradient, but not always those of about 10%. In a few test crystals an s electron was worth about −19 mm/s of shift, and a p electron +1.", "The remaining notes are on the crystal's structure and ground state.", "The magnetic order is undecided, since no order with opposed spins was tried. DFT often gives a metal weak moments that the real one lacks, so this one's may not be real."]}, "run_times": {"this_property": ["r²SCAN single point with electric field gradients, 2 runs (12 atoms, spin-polarised): 21 s (675 k-points) and 40 s (1,444 k-points) on 16 vCPUs (AMD EPYC).", "r²SCAN single point (12 atoms, 675 k-points, spin-polarised): 26 s on 16 vCPUs (AMD EPYC).", "Together these used 23 vCPU-minutes."]}}